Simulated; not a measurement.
{"formula": "Y2HfO5", "space_group": "Cmcm", "property": "phonon spectrum", "method": {"name": "harmonic phonons by finite displacements in r²SCAN", "program": "The DFT code for the forces and phonopy 4.13 for the interpolation, with our own scripts for the force constants and sums", "known_error": "In our tests of r²SCAN on insulators without moments, the highest optical frequency at Γ, without any longitudinal shift, was typically 1.3% from the measured one (91 crystals) and the entropy at 298 K 1.2% (62), with nine in ten within about 6 and 4%, but one soft polar mode was 30% too low."}, "notes": ["The force constants are from frozen waves at 12 distinct wavevectors, on a superlattice that is at least 16 Å across.", "The LO–TO splitting is from Born charges and ε∞ found by perturbation theory with r²SCAN.", "The optical frequencies at Γ are without the shift of the longitudinal modes.", "The sums over the modes are given whether or not the crystal survives to each temperature, and leave out anharmonicity and thermal expansion.", "An instability between the calculated wavevectors could be missed, as could a weak one to a uniform strain.", "The Debye temperature is that of a Debye spectrum with the same mean frequency, and can lie far from the usual one, which rests on the sound waves.", "Wavevectors q are in the reciprocal axes of the conventional cell. After ≡ comes the shortest equivalent one.", "The values leave out spin–orbit coupling.", "The remaining notes are on the crystal's structure and ground state.", "The gap in r²SCAN is typically 20 to 30% too narrow, by our tests."], "caution": "Some of these results are doubtful; see the notes after them.", "values": {"has_imaginary_modes": false, "highest_frequency_cm-1": 771, "optical_frequencies_at_gamma_cm-1": [74, 101, 108, 112, 116, 125, 138, 157, 173, 177, 181, 184, 188, 194, 195, 220, 228, 249, 261, 277, 299, 316, 334, 348, 364, 377, 379, 406, 417, 419, 425, 436, 457, 469, 476, 484, 502, 536, 548, 550, 569, 594, 691, 704, 715], "highest_longitudinal_frequency_at_gamma_cm-1": 771, "frequencies_at_zone_boundary_cm-1": {"q = (1, 0, 0) ≡ (0, 1, 0)": [33, 76, 83, 104, 109, 112, 113, 114, 129, 131, 146, 148, 158, 175, 184, 191, 212, 232, 232, 232, 237, 248, 288, 301, 303, 319, 341, 369, 399, 406, 409, 418, 418, 429, 440, 455, 466, 502, 505, 532, 536, 548, 569, 572, 616, 654, 742, 758], "q = (0, 0, 1/2)": [49, 49, 52, 52, 98, 98, 117, 117, 139, 139, 157, 157, 171, 171, 172, 172, 210, 210, 221, 221, 267, 267, 290, 290, 336, 336, 377, 377, 389, 389, 411, 411, 432, 432, 462, 462, 477, 477, 516, 516, 540, 540, 563, 563, 686, 686, 711, 711], "q = (1, 0, 1/2) ≡ (0, 1, 1/2)": [60, 60, 87, 87, 108, 108, 125, 125, 131, 131, 150, 150, 164, 164, 177, 177, 225, 225, 227, 227, 251, 251, 294, 294, 311, 311, 371, 371, 382, 382, 411, 411, 419, 419, 460, 460, 485, 485, 516, 516, 548, 548, 562, 562, 639, 639, 748, 748], "q = (1/2, 1/2, 0)": [86, 95, 121, 122, 126, 137, 139, 154, 159, 163, 169, 184, 206, 213, 220, 231, 244, 258, 261, 271, 287, 287, 300, 310, 318, 320, 330, 340, 346, 352, 363, 366, 367, 384, 437, 442, 467, 469, 539, 556, 556, 577, 623, 634, 640, 670, 724, 732], "q = (1/2, 1/2, 1/2)": [99, 99, 108, 108, 146, 146, 152, 152, 160, 160, 177, 177, 195, 195, 214, 214, 258, 258, 276, 276, 282, 282, 307, 307, 323, 323, 335, 335, 348, 348, 354, 354, 386, 386, 441, 441, 466, 466, 543, 543, 571, 571, 625, 625, 657, 657, 729, 729]}, "dispersion_cm-1": {"(ζ, 0, 0)": {"ζ = 0": [0, 0, 0, 74, 101, 108, 112, 116, 130, 138, 157, 173, 177, 181, 184, 188, 194, 195, 228, 229, 249, 261, 277, 299, 316, 334, 348, 364, 377, 379, 417, 419, 425, 436, 457, 469, 476, 484, 502, 536, 537, 550, 569, 594, 669, 691, 704, 715], "ζ = 1/2*": [95, 100, 117, 121, 126, 135, 136, 146, 159, 160, 166, 187, 197, 215, 236, 238, 245, 254, 266, 274, 287, 291, 292, 295, 318, 327, 333, 336, 345, 354, 360, 368, 370, 380, 436, 443, 467, 469, 539, 556, 556, 578, 622, 633, 640, 670, 725, 732], "ζ = 1": [33, 76, 83, 104, 109, 112, 113, 114, 129, 131, 146, 148, 158, 175, 184, 191, 212, 232, 232, 232, 237, 248, 288, 301, 303, 319, 341, 369, 399, 406, 409, 418, 418, 429, 440, 455, 466, 502, 505, 532, 536, 548, 569, 572, 616, 654, 742, 758]}, "(0, ζ, 0)": {"ζ = 0": [0, 0, 0, 74, 101, 108, 112, 116, 125, 138, 157, 173, 177, 181, 184, 188, 194, 195, 220, 228, 249, 261, 277, 305, 316, 334, 348, 377, 379, 391, 406, 417, 419, 425, 457, 469, 476, 484, 502, 536, 544, 548, 569, 593, 594, 691, 715, 771], "ζ = 1/2*": [34, 48, 79, 94, 102, 105, 118, 119, 126, 129, 147, 152, 161, 186, 190, 193, 202, 207, 222, 226, 253, 264, 276, 298, 316, 321, 346, 373, 388, 401, 408, 418, 419, 431, 441, 467, 467, 497, 502, 536, 540, 548, 571, 580, 603, 674, 727, 766], "ζ = 1": [33, 76, 83, 104, 109, 112, 113, 114, 129, 131, 146, 148, 158, 175, 184, 191, 212, 232, 232, 232, 237, 248, 288, 301, 303, 319, 341, 369, 399, 406, 409, 418, 418, 429, 440, 455, 466, 502, 505, 532, 536, 548, 569, 572, 616, 654, 742, 758]}, "(0, 0, ζ)": {"ζ = 0": [0, 0, 0, 74, 101, 108, 112, 116, 125, 138, 157, 173, 177, 181, 184, 188, 194, 195, 220, 228, 249, 277, 282, 299, 334, 348, 364, 377, 379, 405, 406, 417, 425, 436, 457, 469, 476, 482, 502, 526, 536, 548, 550, 569, 682, 691, 704, 715], "ζ = 1/4*": [26, 26, 51, 67, 78, 114, 118, 128, 132, 132, 152, 162, 172, 174, 179, 186, 199, 207, 218, 228, 256, 274, 285, 296, 334, 342, 371, 379, 380, 400, 408, 415, 428, 434, 458, 471, 472, 481, 506, 528, 531, 548, 555, 568, 683, 689, 707, 714], "ζ = 1/2": [49, 49, 52, 52, 98, 98, 117, 117, 139, 139, 157, 157, 171, 171, 172, 172, 210, 210, 221, 221, 267, 267, 290, 290, 336, 336, 377, 377, 389, 389, 411, 411, 432, 432, 462, 462, 477, 477, 516, 516, 540, 540, 563, 563, 686, 686, 711, 711]}}, "density_of_states": {"bin_width_cm-1": 40, "percent_of_modes": [0, 3, 7, 11, 8, 7, 8, 8, 6, 8, 4, 7, 2, 5, 3, 3, 3, 1, 4, 0]}, "mean_frequency_cm-1": 334, "mean_frequency_by_element_cm-1": {"Y": 207, "Hf": 161, "O": 419}, "debye_temperature_of_the_mean_frequency_K": 640, "widest_gap_cm-1": 13, "branch_groups": [{"branches": 46, "range_cm-1": [0, 691], "kinetic_energy_percent": {"O": 61, "Y": 26, "Hf": 13}}, {"branches": 2, "range_cm-1": [704, 771], "kinetic_energy_percent": {"O": 97}}], "zero_point_energy_meV_per_atom": 62.0, "vibrational_free_energy_meV_per_atom": {"50 K": 62, "100 K": 60, "200 K": 51, "298 K": 33, "600 K": -57, "1000 K": -232}, "vibrational_entropy_J_per_K_mol_atoms": {"50 K": 1.2, "100 K": 5.0, "200 K": 13.3, "298 K": 20.5, "600 K": 35.7, "1000 K": 47.9}, "isochoric_heat_capacity_J_per_K_mol_atoms": {"50 K": 2.9, "100 K": 8.3, "200 K": 15.9, "298 K": 19.7, "600 K": 23.3, "1000 K": 24.3}, "isochoric_specific_heat_at_298_K_J_per_g_K": 0.361, "mean_on_site_force_constant_N_per_m": {"Y": 275, "Hf": 370, "O": 192}, "rms_displacement_along_one_axis_at_298_K_Å": null, "rms_displacement_along_one_axis_at_0_K_Å": null, "rms_displacement_by_axis_at_298_K_Å": null}, "structure": {"cell": {"a": 4.091, "b": 11.187, "c": 10.835}, "sites": [["Y", "8f", 0, 0.1395, 0.0662], ["Hf", "4c", 0, 0.8232, 0.25], ["O", "4c", 0, 0.2654, 0.25], ["O", "8f", 0, 0.0486, 0.6191], ["O", "8f", 0, 0.2909, 0.5875]], "relaxed_in": "r²SCAN", "starting_structure": "a calculated one from the Materials Project"}, "ground_state": {"method": "r²SCAN", "program": "dft", "energy_above_hull_meV_per_atom": 50, "magnetic_order": "none"}, "notes_on_the_results": {"notes": ["No mode is imaginary at the wavevectors that were calculated. Between them the interpolation dips to 7i cm⁻¹ in a few modes, which is probably its own error.", "The zone's boundary is listed only where a wave doubles the cell. The softest mode there has 46% of its kinetic energy on Hf, 39% on Y and 15% on O, and moves the atoms mostly along a.", "The displacements are unsettled and may be far off, and the sums at 50 to 200 K are less sure than the rest, since they rest on the longest waves, which the interpolation makes too soft.", "The dispersion's lines are in the reciprocal axes of the conventional cell, and run from Γ up to the wave that doubles the primitive cell. A point with * is interpolated, which is least sure for the lowest branches, and can make a real mode imaginary. At ζ = 0 the longitudinal modes have their shift for that direction. Here the interpolation may well make the lowest modes too soft.", "The remaining notes are on the crystal's structure and ground state.", "Another structure of this formula, one from the Materials Project in space group Pnma, lies 18 meV per atom below the crystal."]}, "run_times": {"this_property": ["r²SCAN single point, 17 runs (16 atoms, 48 k-points): 13 to 35 s each on 4 vCPUs (AMD EPYC), summing to 7.4 min.", "r²SCAN single point, 24 runs (32 atoms, 24 k-points): 15 to 21 s each on 16 vCPUs (AMD EPYC), summing to 7.3 min.", "r²SCAN single point, 83 runs: from 12 s (32 atoms, 24 k-points) to 98 s (96 atoms, 2×2×2 k-mesh) on 16 vCPUs, summing to 45 min.", "r²SCAN DFPT permittivity and Born charges with their ground state (16 atoms, 48 k-points, further k-points of its own for the field's response): 16 s on 16 vCPUs (AMD EPYC).", "phonopy, phonon spectrum and thermal properties from given force constants (16 atoms): 6 s on 4 vCPUs (AMD EPYC).", "phonopy, phonon density of states from given force constants (16 atoms): 3 s on 4 vCPUs (AMD EPYC).", "phonopy, phonon dispersion from given force constants (16 atoms): 2 s on 4 vCPUs (AMD EPYC).", "Together these used 14 vCPU-hours."]}}